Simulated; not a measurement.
{"material": "amorphous Si₇₀B₃₀ oxide", "family": "silicate glasses and oxynitrides", "design": {"base": "Si", "second": "B", "second_percent": 30, "third": null, "third_percent": 0, "fourth": null, "fourth_percent": 0, "nitrogen": 0}, "nominal_atomic_percent": {"B": 10.53, "O": 64.91, "Si": 24.56}, "method": "One cell of this glass, which learned potentials quenched from the melt and DFT then relaxed. One cell's values scatter about the glass's. Springs kept the hot anions from pairing. So fast a quench leaves more disorder than a real glass has, and the composition may really crystallise or unmix. VASP then calculated the cells in r²SCAN+rVV10 at one k-point, without spin. A cell counts as relaxed if no force is over 0.15 eV/Å. A learned potential proposes how the ions follow a strain or a field, and directions in which it slides are pinned. That can leave one cell's modulus a fifth too high. The moduli are Voigt's averages, an upper bound. Neighbours are counted within 1.32 times the cation's usual distance to its three nearest anions, and their means are over the cations. The mean bond length averages each kind of bond's median. The formation energy is from the elements' crystals and molecules, whose runs had their own cutoff and k-meshes, with no correction. The electrons' responses are plain r²SCAN's. The spectrum is of independent electrons on a finer mesh, with the empty bands raised by HSE06's shift. Tauc's line is fitted where α is 30,000 to 200,000 per cm, and no gap is given where it ends well below the cells' lowest transitions. The index is at 633 nm, from ε∞ in a finite field, with that spectrum's dispersion.", "check_against_measurements": {"summary": "Against measurements on dense films and bulk glasses of oxides and oxynitrides, this method's mean error, and its root-mean-square error in a change, were: density 1% low and 5% (45 cases); Young's modulus 18% low and 21% (29 cases); index 1% high and 3% (34 cases); dielectric constant κ 3% low and 37% (76 cases); Tauc gap 13% low and 23% (31 cases, and 1 with no value). Over amorphous materials of all sorts, they were 1% high and 2% for 50 bond lengths, and 1% high and 13% for 53 coordination numbers. No formation energy or thermal conductivity was compared.", "properties": {"density": {"bar": "met", "least_change_taken_as_resolved": "12%"}, "Young's modulus": {"bar": "missed, with an error in a change of 21% (23% among films), against a bar of 11% and 64% for predicting no change", "least_change_taken_as_resolved": "26%"}, "refractive index": {"bar": "missed, with an error in a change of 4.1% among films, against a bar of 3.5% and 19% for predicting no change", "least_change_taken_as_resolved": "7%"}, "dielectric constant κ": {"bar": "missed, with an error in a change of 37% (45% among films), against a bar of 15% and 90% for predicting no change", "least_change_taken_as_resolved": "45%"}, "Tauc gap": {"bar": "missed, with an error in a change of 23%, against a bar of 9% and 39% for predicting no change", "least_change_taken_as_resolved": "26%"}, "mean bond length": {"bar": "missed, with an error in a change of 2.7% among films, against a bar of 2% and 22% for predicting no change", "least_change_taken_as_resolved": "4%"}, "mean coordination number": {"bar": "missed, with an error in a change of 13% (15% among films), against a bar of 10% and 69% for predicting no change", "least_change_taken_as_resolved": "17%"}}}, "atoms_in_the_cell": {"B": 10, "O": 65, "Si": 25}, "density_g_per_cm3": 2.047, "mean_coordination": 3.714, "mean_bond_length_angstrom": 1.56, "formation_energy_ev_per_atom": -2.842, "failures": ["It gave no elastic constants. They came out unstable, which this method's noise can cause."], "structure_from_the_learned_potential": {"cubic_cell_side_angstrom": 11.429, "positions_angstrom": {"B": [[7.926, 0.923, 5.91], [2.949, 9.023, 5.369], [3.946, 3.875, 5.079], [0.998, 1.951, 3.066], [5.818, 3.786, 8.327], [5.833, 2.974, 10.599], [10.944, 8.058, 5.247], [7.093, 2.07, 1.184], [2.747, 6.545, 1.848], [6.003, 0.22, 2.293]], "O": [[11.223, 6.891, 5.927], [9.135, 4.374, 11.128], [8.078, 7.528, 3.843], [11.075, 10.87, 4.393], [1.439, 8.131, 7.48], [3.711, 6.286, 2.739], [5.217, 0.822, 3.227], [8.613, 11.249, 5.449], [5.029, 3.159, 4.591], [9.392, 2.556, 9.232], [1.278, 2.931, 2.102], [9.155, 4.295, 7.218], [2.94, 7.196, 0.623], [10.969, 9.88, 9.261], [6.593, 4.031, 7.252], [0.083, 3.951, 9.845], [9.436, 8.319, 10.605], [2.829, 3.238, 5.543], [7.779, 3.159, 1.629], [10.79, 11.279, 6.926], [5.631, 10.423, 1.822], [6.244, 2.903, 9.289], [5.619, 7.065, 4.354], [10.174, 4.111, 2.076], [2.151, 9.935, 4.725], [7.127, 0.896, 1.882], [7.062, 8.16, 6.259], [1.078, 10.27, 2.311], [6.7, 1.204, 5.386], [3.533, 8.262, 9.099], [8.56, 8.978, 8.262], [1.132, 10.931, 11.136], [3.476, 9.346, 6.605], [6.585, 7.919, 1.66], [8.426, 1.721, 6.899], [0.673, 6.336, 10.648], [7.742, 6.371, 8.044], [7.669, 9.866, 0.288], [4.03, 0.928, 5.484], [9.204, 8.183, 1.701], [1.685, 1.092, 6.596], [0.997, 5.618, 8.067], [10.946, 2.473, 7.097], [10.655, 2.327, 0.244], [0.554, 8.501, 0.501], [4.902, 3.891, 11.006], [6.093, 8.258, 8.745], [4.651, 4.473, 8.464], [1.848, 1.405, 3.958], [6.363, 2.078, 0.036], [10.567, 7.364, 8.456], [11.069, 1.649, 2.915], [10.082, 8.975, 5.829], [4.882, 6.388, 10.236], [2.1, 10.342, 8.72], [0.181, 8.353, 4.086], [8.107, 5.765, 1.795], [10.243, 10.372, 0.78], [7.592, 5.668, 5.529], [0.514, 0.902, 8.972], [5.215, 8.925, 11.092], [1.377, 6.28, 1.934], [3.939, 5.233, 5.127], [2.621, 4.809, 10.033], [3.165, 7.797, 4.812]], "Si": [[0.292, 1.093, 7.376], [10.09, 10.606, 5.644], [4.093, 6.586, 4.281], [9.439, 2.755, 7.613], [8.767, 4.396, 1.296], [7.071, 7.115, 5.024], [7.778, 5.105, 7.022], [7.971, 7.309, 2.252], [11.08, 2.811, 1.74], [4.217, 4.945, 9.961], [4.937, 7.953, 9.829], [0.81, 10.85, 9.547], [0.333, 6.961, 7.461], [2.675, 9.034, 7.982], [7.376, 7.954, 7.837], [9.909, 8.67, 9.114], [0.406, 10.063, 0.861], [5.301, 1.537, 4.672], [10.166, 3.296, 10.443], [1.105, 5.16, 9.619], [1.283, 7.095, 0.485], [0.784, 9.863, 3.845], [2.577, 1.635, 5.391], [6.252, 9.29, 0.843], [9.142, 9.225, 0.472]]}}, "structure_relaxed_by_dft": {"cubic_cell_side_angstrom": 11.449, "positions_angstrom": {"B": [[7.931, 0.918, 5.932], [2.952, 9.039, 5.393], [3.96, 3.87, 5.094], [1.008, 1.951, 3.064], [5.833, 3.816, 8.34], [5.846, 2.995, 10.618], [10.963, 8.074, 5.248], [7.109, 2.072, 1.183], [2.744, 6.567, 1.861], [6.018, 0.214, 2.294]], "O": [[11.252, 6.911, 5.934], [9.152, 4.381, 11.154], [8.087, 7.547, 3.85], [11.103, 10.893, 4.407], [1.44, 8.151, 7.507], [3.696, 6.323, 2.766], [5.241, 0.822, 3.234], [8.634, 11.275, 5.46], [5.042, 3.147, 4.61], [9.411, 2.562, 9.246], [1.28, 2.938, 2.093], [9.17, 4.295, 7.23], [2.947, 7.209, 0.623], [10.986, 9.903, 9.282], [6.597, 4.07, 7.255], [0.073, 3.974, 9.868], [9.468, 8.328, 10.628], [2.843, 3.231, 5.566], [7.802, 3.158, 1.633], [10.813, 11.284, 6.939], [5.649, 10.43, 1.829], [6.284, 2.951, 9.31], [5.624, 7.071, 4.38], [10.199, 4.108, 2.078], [2.159, 9.942, 4.723], [7.137, 0.891, 1.869], [7.078, 8.171, 6.275], [1.072, 10.295, 2.315], [6.697, 1.185, 5.417], [3.546, 8.287, 9.112], [8.577, 8.993, 8.287], [1.121, 10.973, 11.158], [3.467, 9.385, 6.629], [6.606, 7.926, 1.665], [8.429, 1.723, 6.92], [0.687, 6.367, 10.652], [7.774, 6.383, 8.055], [7.686, 9.865, 0.29], [4.03, 0.911, 5.483], [9.224, 8.186, 1.703], [1.681, 1.085, 6.6], [0.99, 5.631, 8.074], [10.955, 2.464, 7.098], [10.679, 2.329, 0.234], [0.581, 8.535, 0.485], [4.895, 3.899, 11.017], [6.107, 8.253, 8.765], [4.653, 4.488, 8.477], [1.852, 1.415, 3.965], [6.373, 2.104, 0.039], [10.59, 7.387, 8.464], [11.094, 1.634, 2.897], [10.094, 8.991, 5.828], [4.878, 6.398, 10.251], [2.095, 10.36, 8.75], [0.177, 8.376, 4.082], [8.128, 5.767, 1.811], [10.261, 10.382, 0.788], [7.623, 5.689, 5.536], [0.508, 0.907, 8.98], [5.232, 8.928, 11.114], [1.362, 6.305, 1.929], [3.95, 5.23, 5.132], [2.615, 4.816, 10.036], [3.176, 7.799, 4.868]], "Si": [[0.288, 1.087, 7.381], [10.106, 10.623, 5.651], [4.095, 6.597, 4.309], [9.45, 2.751, 7.624], [8.786, 4.397, 1.304], [7.084, 7.131, 5.033], [7.802, 5.119, 7.029], [7.992, 7.315, 2.258], [11.104, 2.809, 1.732], [4.211, 4.956, 9.975], [4.945, 7.963, 9.846], [0.804, 10.878, 9.568], [0.335, 6.98, 7.468], [2.675, 9.058, 8.004], [7.395, 7.966, 7.856], [9.932, 8.687, 9.134], [0.408, 10.092, 0.861], [5.31, 1.524, 4.685], [10.18, 3.304, 10.458], [1.099, 5.177, 9.629], [1.29, 7.117, 0.479], [0.787, 9.883, 3.85], [2.581, 1.631, 5.401], [6.266, 9.295, 0.848], [9.163, 9.232, 0.476]]}}, "run_times": ["melt and quench on the learned potential PET-MAD-S 1.6, 6 runs (97 to 102 atoms): 3,281 to 6,959 s each on 4 vCPUs (AMD EPYC, Intel Xeon).", "r²SCAN+rVV10 relaxation in VASP, 6 runs (97 to 102 atoms): 223 to 383 s each on 16 vCPUs (AMD EPYC, Intel Xeon).", "r²SCAN response to a field in VASP, 4 runs (97 atoms): 559 to 1,445 s each on 16 vCPUs (AMD EPYC, Intel Xeon).", "r²SCAN response to a field in VASP (again, by damped steps, as the Born charges had missed their sum rule), 3 runs (97 atoms): 922 to 2,147 s each on 16 vCPUs (AMD EPYC, Intel Xeon).", "r²SCAN+rVV10 force constants in VASP, 4 runs (97 atoms): 377 to 659 s each on 16 vCPUs (AMD EPYC, Intel Xeon).", "r²SCAN+rVV10 elastic constants in VASP, 5 runs (97 to 102 atoms): 643 to 1,314 s each on 16 vCPUs (AMD EPYC, Intel Xeon).", "HSE06 levels in VASP, 4 runs (97 atoms): 81 to 156 s each on 16 vCPUs (AMD EPYC, Intel Xeon).", "r²SCAN optical spectrum in VASP, 4 runs (97 atoms): 311 to 450 s each on 16 vCPUs (Intel Xeon).", "r²SCAN+rVV10 elastic constants in VASP, with no result: 606 s on 16 vCPUs (Intel Xeon)."]}